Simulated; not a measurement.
{"formula": "K3Sr2TcO6", "space_group": "C2/m", "property": "effective masses", "method": {"name": "r²SCAN without spin–orbit coupling or phonons, as the bare bands' conductivity masses, averaged over each edge's carriers at 300 K", "program": "The DFT code and BoltzTraP2 26.3.1"}, "notes": ["A carrier's mass is the harmonic mean over directions.", "The distance to the next band is the least at one k-point, among the states within 0.1 eV of the edge.", "The moments are held in their order, which a real crystal may have lost at 300 K. Another order, even of nearly the same energy, can halve or double a heavy mass.", "Values are capped at 50 mₑ. A heavier mass is only rough, and the interpolation's noise can make it far too light.", "The remaining notes are on the crystal's structure and ground state.", "r²SCAN can choose the wrong magnetic order, or give one to a crystal that really has none."], "caution": "Some of these results are doubtful; see the notes after them.", "values": {"electron_mass_mₑ": 47, "electron_masses_by_direction_mₑ": {"at 17° from the normal to the bc plane": 30, "along b": 48, "at 17° from c": "over 50"}, "electron_density_of_states_mass_mₑ": 15, "effective_density_of_conduction_states_at_300_K_per_cm3": 1.4e+21, "distance_to_the_next_conduction_band_of_its_spin_eV": 0.76, "hole_mass_mₑ": 8.1, "hole_masses_by_direction_mₑ": {"along a": 2.8, "along b": "over 50", "normal to the ab plane": "over 50"}, "hole_density_of_states_mass_mₑ": 14, "effective_density_of_valence_states_at_300_K_per_cm3": 1.4e+21, "distance_to_the_next_valence_band_of_its_spin_eV": 0.0}, "structure": {"cell": {"a": 6.067, "b": 10.455, "c": 6.429, "beta": 108.8}, "sites": [["K", "2a", 0, 0, 0], ["K", "4g", 0, 0.3384, 0], ["Sr", "4h", 0, 0.1657, 0.5], ["Tc", "2d", 0, 0.5, 0.5], ["O", "4i", 0.2805, 0, 0.6908], ["O", "8j", 0.197, 0.3647, 0.6863]], "relaxed_in": "r²SCAN", "starting_structure": "a calculated one from the Alexandria database"}, "ground_state": {"method": "r²SCAN", "program": "dft", "energy_above_hull_meV_per_atom": 24, "magnetic_order": "antiferromagnetic"}, "notes_on_the_results": {"notes": ["Electrons: 30.1 mₑ at 17° from the normal to the bc plane, 48.2 along b and 96 at 17° from c, with a harmonic mean of 46.6. Their density-of-states mass, with all bands and valleys, is 14.9 mₑ. At the edge's own wavevector, the next band of its spin lies 0.79 eV higher. Among the states within 0.1 eV of the edge, that vertical distance falls to about 0.76 eV.", "Holes: 2.78 mₑ along a, 140 along b and 310 normal to the ab plane, with a harmonic mean of 8.12. Their density-of-states mass, with all bands and valleys, is 14.3 mₑ. At the edge's own wavevector, the next band of its spin lies 0.23 eV lower. Among the states within 0.1 eV of the edge, that vertical distance falls to zero.", "The gap of these bands, 0.43 eV, is well under HSE06's, 1.76, but HSE06 can overstate the gaps of such compounds, so either may be the nearer.", "The real crystal may be a metal, without these band edges.", "The magnetic cell is twice as large as the crystal's primitive cell. That folds the bands, so the next band can be the same one, brought from another wavevector.", "The remaining notes are on the crystal's structure and ground state.", "Without a U, the gap in r²SCAN of a compound with moments on an open d shell can be several times too narrow."], "on_the_method": {"known_error": "We have no test on magnets or on bands as narrow as its electrons' and holes', whose masses depend strongly on the functional, and whose real carriers often hop as small polarons."}}, "run_times": {"this_property": ["r²SCAN single point with band energies, 5 runs (24 atoms, 108 k-points, spin-polarised): from 57 s (bands at 44 k-points) to 2.4 min (bands at 284 k-points) on 16 vCPUs (Intel Xeon), summing to 7.8 min.", "BoltzTraP2, band interpolation and Boltzmann transport (24 atoms, 6 bands, 409 irreducible k-points): 4 s on 4 vCPUs (AMD EPYC).", "Together these used 2.1 vCPU-hours."]}}